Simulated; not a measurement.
{"formula": "Ca3SbBO3", "space_group": "P6_3/mmc", "property": "point defect", "of": {"defect": "N on O's site"}, "method": {"name": "DD-RSH-CAM supercell at one k-point, with the atoms held where r²SCAN left them after a search in PBEsol, and corrected for its size", "program": "VASP 6.6.1, with our DFT code for the band gap and the permittivities, and pydefect 0.10.1 for the correction", "known_error": "Four deep acceptors' levels were 0.4 to 1.2 eV deeper than measured."}, "notes": ["Charges from +1 to −1 were calculated, in a supercell of 64 atoms whose images lie 10.3 Å apart. There, at one mean-value k-point, away from Γ, VASP relaxed eight defect structures with PBEsol, and then, with r²SCAN, the best at each charge that the defect held. A relaxation stops, often at its first step in the second functional, once it is predicted to gain under 4 meV more in the first or 8 meV in the second, and that gain is counted. One that runs out of steps may have up to 50 meV left. The size correction (after Kumagai and Oba) uses a static permittivity of 10.0 to 13.8 by axis.", "Only the nearest neighbours are listed, so longer bonds may be left out.", "In our tests on nine oxides of Zn, Cd or main-group metals, DD-RSH-CAM's gap was always wider than the measured one, by 0.7 eV on average. So this gap may be too wide, and levels may lie nearer one edge or both than is given.", "The remaining notes are on the crystal's structure and ground state.", "The gap in r²SCAN is typically 20 to 30% too narrow, by our tests.", "With spin–orbit coupling a gap in r²SCAN is usually too narrow, so it needn't be nearer the real one than the gap without."], "caution": "Some of these results are doubtful; see the notes after them.", "values": {"host_band_gap_eV": 3.44, "stable_charges": [0, -1], "further_charges_may_be_stable": true, "transition_levels": [{"charges": "0/-1", "above_valence_band_eV": 0.7, "below_conduction_band_eV": 2.75}]}, "structure": {"cell": {"a": 5.132, "c": 12.781}, "sites": [["Ca", "2b", 0, 0, 0.25], ["Ca", "4f", "1/3", "2/3", 0.6135], ["Sb", "2a", 0, 0, 0], ["B", "2c", "1/3", "2/3", 0.25], ["O", "6h", 0.4879, 0.9758, 0.25]], "relaxed_in": "r²SCAN", "starting_structure": "a calculated one, made by putting other elements into a structure from the Materials Project or the Crystallography Open Database and relaxing it with the learned potential PET-OMat"}, "ground_state": {"method": "r²SCAN", "program": "our DFT code", "energy_above_hull_meV_per_atom": 0, "magnetic_order": "none"}, "notes_on_the_results": {"notes": ["VASP then ran DD-RSH-CAM on two of the defect's structures and on the perfect cell, with the atoms held. Those are the states that were stable in r²SCAN or might become so, and the hybrid hasn't tested any other charge. The valence-band top is the perfect cell's highest level, moved by r²SCAN's step from its k-point to the true top, and the gap of 3.4 eV is DD-RSH-CAM's by our DFT code. These values leave out spin–orbit coupling, which narrows the ground state's gap by 0.16 eV. DD-RSH-CAM's share of exact exchange falls from 100% at short range to 20% at long range, which is the inverse of the crystal's electronic permittivity, and is half way between at 0.4 Å.", "As the Fermi level rises through the gap, the defect's charge goes from 0 to −1. (0/−1) lies 0.70 eV above the valence-band top and 2.75 eV below the conduction-band bottom. No positive state was found to be stable in the gap (but no starting structure put a second hole into the first one's distortion).", "Counting from the valence-band top, the study from r²SCAN's energies, in HSE06's gap of 2.9 eV, has (0/−1) at 0.58 eV. That puts (0/−1) 2.31 eV below HSE06's conduction-band bottom. That study's energy at a charge of 0 isn't plain r²SCAN's, whose self-interaction tends to spread a carrier. The trapped hole's energy is taken from its orbital, as calculated in the same structure without that carrier.", "At a charge of −1, it has 1 B at 1.39 Å, where O had 1 B at 1.37 Å. At a charge of 0, with one unpaired electron and 74% of the atoms' spin on one N, it has 1 B at 1.41 Å, where O had 1 B at 1.37 Å.", "At a charge of 0, DD-RSH-CAM leaves a force of 1.2 eV/Å, net of any in the perfect cell, on an atom, so that state might gain up to some tenths of an eV by relaxing. With self-interaction taken out, the study in r²SCAN traps a hole 0.58 eV from the valence-band top, at a charge of 0. Methods can differ by half an eV or more on such a carrier, even on one structure."]}, "run_times": {"this_property": ["Our DFT code, r²SCAN DFPT permittivity and Born charges with their ground state (16 atoms, 81 k-points, further k-points of its own for the field's response): 25 s on 16 vCPUs (AMD EPYC).", "Our DFT code, RPA@r²SCAN dielectric matrix at one q-point with its ground state (16 atoms, 4 k-points, 1,216 empty bands, 150 eV screening cutoff): 32 s on 16 vCPUs (Intel Xeon).", "Our DFT code, DD-RSH-CAM single point (16 atoms, 50 k-points): 65 s on 16 vCPUs (Intel Xeon).", "Our DFT code, DD-RSH-CAM's screened stand-in single point with band energies (16 atoms, 50 k-points, bands at 1 k-point): 71 s on 16 vCPUs (Intel Xeon).", "Our DFT code, r²SCAN single point (16 atoms, 50 k-points): 10 s on 4 vCPUs (Intel Xeon).", "Our DFT code, HSE06 single point with band energies (16 atoms, 50 k-points, bands at 1 k-point): 49 s on 16 vCPUs (Intel Xeon).", "Our DFT code, r²SCAN single point with band energies (16 atoms, 108 k-points, bands at 4 k-points): 16 s on 4 vCPUs (Intel Xeon).", "Our DFT code, r²SCAN DFPT Γ-point phonons, permittivity and Born charges with their ground state (16 atoms, 81 k-points, further k-points of its own for the field's response): 46 s on 16 vCPUs (AMD EPYC).", "pydefect, finite-size charge corrections, 17 runs: 2 to 4 s each on 4 vCPUs (Intel Xeon), summing to 45 s.", "Its runs, timed or not, include those on the perfect crystal, and the semilocal search for the defect's structures."]}}